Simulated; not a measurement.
{"formula": "BaZn2O3", "space_group": "Immm", "property": "point defect", "of": {"defect": "interstitial Zn"}, "method": {"name": "r²SCAN supercell at one k-point, searched from several starting structures in PBEsol, relaxed in VASP, given its energies by single points in our DFT code, corrected for its size, and set against HSE06's band edges", "program": "VASP 6.6.1 for the supercells' structures, with our DFT code for their energies, our DFT code for the band edges and the permittivity, and pydefect 0.10.1 for the correction", "known_error": "This sort of defect wasn't checked systematically, but donors' levels deeper than 0.1 eV were 0.4 eV from measured ones on average, and anion vacancies' 0.6 eV; formation energies were 0.5 eV off for Schottky and Frenkel pairs, nearly all in halides, and a like calculation of neutral oxygen vacancies was 0.8 eV off. All those tests but the oxygen vacancies' had VASP's energies for the supercells, and not our DFT code's. The cells weren't relaxed again in our DFT code, which would usually change the energies only slightly."}, "notes": ["Charges from +2 to 0 were calculated, in a supercell of 54 atoms whose images lie 9.9 Å apart. There, at one mean-value k-point, away from Γ, VASP relaxed seven defect structures with PBEsol, and then, with r²SCAN, the best at each charge that the defect held. A relaxation stops, often at its first step in the second functional, once it is predicted to gain under 4 meV more in the first or 8 meV in the second, and that gain is counted. One that runs out of steps may have up to 50 meV left. The size correction (after Kumagai and Oba) uses a static permittivity of 16 to 39 by axis.", "Only its likeliest places were calculated, so a lower one may have been missed. Only the nearest neighbours are listed, so longer bonds may be left out. HSE06 often makes so wide a gap too narrow, by a few tenths of an eV or, in the widest, by over 2 eV, so levels may lie further from one edge or both than is given, and one just inside the true gap may be missed. The edges' error also passes into the formation energies of charged states, and of those with a shallow or localised carrier.", "The remaining notes are on the crystal's structure and ground state.", "The gap of an oxide of Zn, Cd, In or tetravalent Sn in r²SCAN is often half the real one."], "caution": "Some of these results are doubtful; see the notes after them.", "structure": {"cell": {"a": 3.531, "b": 4.31, "c": 10.47}, "sites": [["Ba", "2a", 0, 0, 0], ["Zn", "4i", 0, 0, 0.3111], ["O", "2c", 0.5, 0.5, 0], ["O", "4j", 0.5, 0, 0.2146]], "relaxed_in": "r²SCAN", "starting_structure": "a calculated one from the Alexandria database"}, "values": {"host_band_gap_eV": 3.15, "stable_charges": null, "transition_levels": [{"charges": "+2/+1", "above_valence_band_eV": null, "below_conduction_band_eV": null}, {"charges": "+1/0", "above_valence_band_eV": null, "below_conduction_band_eV": null}], "formation_energy_with_fermi_level_at_valence_band_top_eV": {"+2": -0.77, "+1": null, "0": 4.91}, "formation_energy_with_fermi_level_in_mid_gap_eV": 2.39, "growth_for_these_energies": {"favours_the_defect": "most", "chemical_potentials_from_elements_at_0_K_eV": {"Zn": -0.04}, "in_equilibrium_with": ["the phases into which the crystal would decompose, in its place", "solid ZnO from the Materials Project", "solid BaZnO₂ from the Materials Project", "solid BaZn₁₃ from the Materials Project"]}, "opposite_growth": {"chemical_potentials_from_elements_at_0_K_eV": {"Zn": -2.17}, "in_equilibrium_with": ["the phases into which the crystal would decompose, in its place", "O₂ gas at 1000 K and 1 bar", "solid ZnO from the Materials Project"], "adds_to_formation_energy_eV": 2.14}, "unpaired_electrons": {"+2": 0, "+1": 1, "0": 0}}, "ground_state": {"method": "r²SCAN", "program": "our DFT code", "energy_above_hull_meV_per_atom": 23, "magnetic_order": "none"}, "notes_on_the_results": {"notes": ["Aligned by the mean electrostatic potential, HSE06's valence-band top lies 0.84 eV below r²SCAN's, and its conduction-band bottom 0.24 eV above r²SCAN's, whose gap is 2.07 eV with the supercell's settings. Unless it is said below, a deep level stays put while those edges move, so its depth changes by that edge's shift.", "The formation energies and levels are from single points in our DFT code with r²SCAN, at the same k-point, on the structures that VASP relaxed: the perfect cell's and the defect's at charges of +2, +1 and 0, and also as the trapped electron distorts it. The elements' energies are our DFT code's too, as the chemical potentials are. The structures, the spins, the orbitals that decide which states count and the relaxation that follows a capture are VASP's. So are r²SCAN's own gap and band edges above.", "The charges' crossing (+2/0) lies 2.84 eV above the valence-band top.", "At a charge of +2, it has 3 O at 1.90 to 1.93 Å. At a charge of 0, it has 2 O at 2.18 Å and 4 Zn at 2.57 to 2.61 Å. At a charge of +1 the defect has the localised electron. 29% of its orbital is on one Zn, with 34% in all on three O nearby. The Zn's 3 bonds to O, of 1.90 to 1.93 Å, change by between −0.02 and +0.92 Å. The Zn moves 0.74 Å relative to those neighbours.", "These energies put the crystal 23 meV per atom above its competing phases of other formulas, which is within the functional's error, so it is taken as level with them, which narrows the chemical potentials' range or fixes them. From its element at 0 K, whatever else that would form, it costs 0.04 eV less.", "The following capture's numbers are only for information, and aren't settled, since the energy of one of its two charges isn't. At a charge of +1 the defect can capture a hole from the valence-band top, which frees 2.67 eV. The atoms then move, by 9.2 amu^½ Å in mass-weighted distance, and give 1.36 eV to phonons, so the emission peaks at 1.32 eV. Of that relaxation, 0.43 eV is the correction for the cell's size, mostly for the ions' polarisation beyond it. The motion and its forces are only those within the cell. By the forces that set off that motion, the phonons' mean energy is 45 meV, and so the Huang–Rhys factor is 30. That makes the band 0.58 eV wide at half its height in the cold, and 0.70 eV at 300 K. The two states' parabolas cross 0.32 eV up, which is the classical barrier to capture without light. Any error in HSE06's gap passes into these energies.", "No run was made at a negative charge, since the search stops where PBEsol shows no level of the defect's own for more electrons, so such a state isn't ruled out.", "At a charge of +1 the electron is loosely trapped. In our tests such ones came out up to 1.1 eV deeper than in HSE06, so that charge's energy and levels aren't settled.", "These numbers aren't settled, and are only for information. The charges that came out stable are +2, +1 and 0. With the Fermi level at the valence-band top, the formation energy came out at 1.91 eV at a charge of +1. A localised carrier's energy is from an orbital of the distorted cell without it, and moves with its band edge from r²SCAN to HSE06. Counted from the valence-band top, the runs put the level (+2/+1) at 2.67 eV and the level (+1/0) at 3.00 eV.", "O₂ is taken as no richer than at 1000 K and 1 bar, and all else is at 0 K. With the Fermi level less than 0.38 eV above the valence-band top its energy is below zero, so it would form until it had pushed the Fermi level back."]}, "run_times": {"this_property": ["Our DFT code, r²SCAN single point, 6 runs: from 3 s (6 atoms, 128 k-points) to 69 s (55 atoms, 1 k-point, spin-polarised, charged cell) on 4 vCPUs, summing to 3.3 min.", "Our DFT code, HSE06 single point (6 atoms, 128 k-points): 16 s on 16 vCPUs (AMD EPYC).", "Our DFT code, r²SCAN single point with band energies, 2 runs (6 atoms, 243 k-points): 7 s (bands at 4 k-points) and 10 s (bands at 19 k-points) on 4 vCPUs (Intel Xeon).", "Our DFT code, r²SCAN DFPT Γ-point phonons, permittivity and Born charges with their ground state (6 atoms, 200 k-points, further k-points of its own for the field's response): 15 s on 16 vCPUs (AMD EPYC).", "pydefect, finite-size charge corrections, 16 runs: 2 to 5 s each on 4 vCPUs, summing to 45 s.", "Its runs, timed or not, include those on the perfect crystal, and any on an element, but not those behind its hull of competing phases."]}}